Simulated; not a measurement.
{"formula": "Bi2SbAs3", "space_group": "Pmmn", "property": "band gap", "method": {"name": "HSE06, without phonons or spin–orbit coupling, but for the values that name the coupling", "program": "dft", "known_error": "In our tests HSE06 closed several narrow gaps, of up to 0.3 eV, and an optical one of 0.75 eV. A zero can also be false where the real crystal has a lower symmetry."}, "structure": {"origin_choice": 2, "cell": {"a": 4.17, "b": 12.58, "c": 5.94}, "sites": [["Bi", "4e", 0.25, 0.5822, 0.2404], ["Sb", "2a", 0.25, 0.25, 0.2688], ["As", "2a", 0.25, 0.25, 0.7291], ["As", "4e", 0.25, 0.5904, 0.7579]], "relaxed_in": "r²SCAN+rVV10", "starting_structure": "a calculated one from the Alexandria database"}, "values": {"band_gap_eV": 0.0, "band_gap_with_spin_orbit_eV": 0.0}, "ground_state": {"method": "r²SCAN+rVV10", "program": "dft", "energy_above_hull_meV_per_atom": 61, "band_gap_eV": 0.0, "band_gap_with_spin_orbit_eV": 0.0, "magnetic_order": "none"}, "notes_on_the_results": {"notes": ["The valence and conduction bands overlap, by at least 0.23 eV.", "When HSE06 is made self-consistent with spin–orbit coupling, any gap is still under 0.05 eV."]}, "run_times": {"this_property": ["HSE06 single point with band energies (12 atoms, 64 k-points, bands at 8 k-points): 40 s on 16 vCPUs (AMD EPYC).", "HSE06+SOC single point with band energies (12 atoms, 64 k-points, bands at 2 k-points): 3.4 min on 32 vCPUs (AMD EPYC).", "Together these used 2.0 vCPU-hours."]}}